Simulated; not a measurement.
{"material": "amorphous Dy₀.₈Al₀.₂O₁.₅ on monolayer MoS₂", "family": "amorphous insulators on monolayer channels", "design": {"channel": "MoS2", "host": "Dy", "guest": "Al", "share": 0.2, "nitrogen": 0}, "what": "one cell of amorphous Dy₀.₈Al₀.₂O₁.₅", "formula": "Al8Dy32O60", "method": "Quenched from the melt with the learned potential PET-MAD, which also gave the vibrations, and relaxed with its cell in r²SCAN (our DFT code). The gap with vibrations is from one snapshot, so its difference from the gap at rest is noisy. A gap is at Γ. It passes over one filled level for every 20 anions, and up to as many empty ones that are spread over fewer than ten atoms. The optical permittivity is from r²SCAN in VASP.", "check_against_measurements": {"summary": "This method failed its check, against 20 barriers for holes by photoemission on MoS₂ and WS₂ of one or more layers. A change of insulator was 1.31 eV off (root mean square), where 0.5 was allowed and predicting no change gives 1.28. The values were 1.0 eV off, and the worst, one each of TiO₂ and ZnO, 2.5 eV. Three changes of channel on silica were 0.95 eV off, against 0.57. Six conduction edges by internal photoemission were from 0.4 eV too low to 1.4 eV too high. These figures are from before hydrogen was tethered to the anions in the melt. The channel's gap, which the barrier for electrons subtracts, is unchecked, as are the density, the permittivity and the bonds.", "properties": {}}, "known_limit": "Where our DFT code holds a lanthanide's 4f shell in the core, it uses pslibrary's PAW files with an added f projector. That projector was set by agreement with VASP, so a repeat in VASP isn't wholly independent.", "caveats": ["The learned potential treated Dy as Y. DFT has Dy with its 4f shell in the core, so the edges leave out any 4f levels.", "By our own rule, a cell is partly crystallised if its cations' strongest Bragg peak is over half a perfect crystal's. Glassy ones have 0.15 to 0.4 of it, and some lie between.", "The hybrid's gaps of these glasses can miss those of real films by about 2 eV either way. Silica's is 9.9 eV against a measured 8.9 (Afanas'ev and Stesmans, 2000)."], "quench_ps": 14.1, "partly_crystallised": false, "density_g_cm3": 7.286, "optical_permittivity_zz": 3.58, "gap_ev": {"r2scan": 3.979, "hse06": 4.973, "dielectric_dependent_pbe0": 5.968, "dielectric_dependent_pbe0_with_vibrations": 5.794}, "cations": {"Al": {"anions_around": 4.25, "median_bond_angstrom": 1.78}, "Dy": {"anions_around": 6.094, "median_bond_angstrom": 2.285}}, "largest_force_left_ev_angstrom": 0.015, "structure_from_learned_potential": {"lattice_angstrom": [[11.393, 0.0, 0.0], [0.0, 11.393, 0.0], [0.0, 0.0, 11.393]], "sites_fractional": [["Dy", 0.8215, 0.9871, 0.4621], ["Dy", 0.5385, 0.0918, 0.3658], ["O", 0.0242, 0.0177, 0.0058], ["Al", 0.5961, 0.2741, 0.5515], ["Al", 0.6678, 0.5371, 0.6624], ["O", 0.4687, 0.7725, 0.7759], ["Dy", 0.3105, 0.8627, 0.7144], ["Al", 0.9163, 0.3867, 0.8737], ["O", 0.4193, 0.8891, 0.3418], ["O", 0.0053, 0.2173, 0.7805], ["Dy", 0.0666, 0.8677, 0.8736], ["O", 0.5598, 0.6035, 0.5673], ["Dy", 0.0934, 0.3406, 0.0831], ["Dy", 0.219, 0.0751, 0.0053], ["O", 0.8535, 0.8138, 0.1405], ["O", 0.9795, 0.3371, 0.4919], ["O", 0.5484, 0.0378, 0.7738], ["Dy", 0.2977, 0.5498, 0.2641], ["O", 0.7991, 0.484, 0.343], ["O", 0.0465, 0.7438, 0.0281], ["Dy", 0.5612, 0.1474, 0.0312], ["Dy", 0.883, 0.1156, 0.9089], ["Dy", 0.556, 0.8058, 0.4553], ["O", 0.6538, 0.3005, 0.1342], ["O", 0.4512, 0.9823, 0.5524], ["O", 0.2515, 0.4442, 0.6031], ["O", 0.294, 0.5034, 0.8396], ["O", 0.2194, 0.7546, 0.8376], ["Dy", 0.0903, 0.0832, 0.6597], ["O", 0.519, 0.4757, 0.0523], ["Dy", 0.0307, 0.8974, 0.1716], ["O", 0.9659, 0.4268, 0.7215], ["Al", 0.935, 0.5789, 0.714], ["O", 0.9955, 0.3714, 0.2484], ["Al", 0.5837, 0.0165, 0.628], ["Dy", 0.1543, 0.3634, 0.7671], ["Dy", 0.8245, 0.8155, 0.7027], ["Dy", 0.9771, 0.4925, 0.4051], ["O", 0.5805, 0.5197, 0.7867], ["Dy", 0.853, 0.6865, 0.9879], ["O", 0.231, 0.2629, 0.9327], ["O", 0.7419, 0.7926, 0.8741], ["Dy", 0.303, 0.2782, 0.5121], ["Dy", 0.0158, 0.1925, 0.3657], ["Dy", 0.7226, 0.9401, 0.1707], ["Dy", 0.5797, 0.881, 0.8914], ["O", 0.9345, 0.9709, 0.7712], ["O", 0.3581, 0.1447, 0.3534], ["O", 0.2231, 0.9307, 0.1237], ["O", 0.464, 0.2535, 0.6238], ["O", 0.411, 0.2767, 0.1454], ["O", 0.1791, 0.9206, 0.5827], ["O", 0.1595, 0.5971, 0.3983], ["O", 0.9117, 0.3051, 0.0172], ["O", 0.7431, 0.5494, 0.0857], ["O", 0.69, 0.3937, 0.5918], ["O", 0.8306, 0.5189, 0.8729], ["Dy", 0.8659, 0.2783, 0.6382], ["Al", 0.1923, 0.5726, 0.5515], ["O", 0.2677, 0.3655, 0.3364], ["O", 0.9101, 0.8359, 0.5262], ["Dy", 0.4144, 0.599, 0.7176], ["O", 0.7196, 0.0431, 0.997], ["O", 0.5708, 0.2957, 0.4005], ["O", 0.9294, 0.1206, 0.5425], ["O", 0.9013, 0.0415, 0.2878], ["Dy", 0.5697, 0.643, 0.1513], ["Dy", 0.2668, 0.9812, 0.4165], ["O", 0.5473, 0.0464, 0.1875], ["O", 0.0592, 0.4562, 0.9234], ["O", 0.5814, 0.823, 0.0783], ["O", 0.2283, 0.4841, 0.0989], ["O", 0.6769, 0.8957, 0.6024], ["O", 0.162, 0.1413, 0.4706], ["O", 0.3795, 0.6909, 0.1605], ["O", 0.04, 0.5983, 0.5874], ["O", 0.6159, 0.6803, 0.3321], ["O", 0.6654, 0.9403, 0.3628], ["Dy", 0.6247, 0.5031, 0.4107], ["Dy", 0.0822, 0.7817, 0.4967], ["O", 0.6648, 0.1323, 0.5539], ["O", 0.2107, 0.0032, 0.8145], ["O", 0.7983, 0.6157, 0.6475], ["O", 0.4892, 0.4875, 0.2753], ["Dy", 0.6642, 0.4226, 0.9222], ["O", 0.1732, 0.1892, 0.179], ["Dy", 0.3976, 0.161, 0.7862], ["Dy", 0.1712, 0.6154, 0.9565], ["Dy", 0.815, 0.3971, 0.173], ["Al", 0.3, 0.2426, 0.2499], ["O", 0.5019, 0.2805, 0.8969], ["O", 0.2385, 0.2123, 0.6837], ["O", 0.1206, 0.8765, 0.3426], ["O", 0.2817, 0.6921, 0.5939], ["Al", 0.5256, 0.3753, 0.1776], ["O", 0.7878, 0.2885, 0.8269], ["O", 0.4136, 0.0321, 0.9747], ["Dy", 0.4041, 0.8861, 0.1513], ["Dy", 0.3657, 0.394, 0.976], ["O", 0.9665, 0.7073, 0.7981]]}, "structure_after_r2scan": {"lattice_angstrom": [[11.265, -0.301, 0.008], [-0.301, 11.242, -0.158], [0.008, -0.158, 11.484]], "sites_fractional": [["Dy", 0.8283, 0.9763, 0.4547], ["Dy", 0.5518, 0.1164, 0.3588], ["O", 0.0239, 0.0225, 0.0076], ["Al", 0.5929, 0.285, 0.5689], ["Al", 0.6693, 0.5432, 0.6609], ["O", 0.4681, 0.7628, 0.7858], ["Dy", 0.3195, 0.8632, 0.7256], ["Al", 0.9194, 0.3867, 0.8704], ["O", 0.3924, 0.8382, 0.3345], ["O", 0.0041, 0.2204, 0.7823], ["Dy", 0.0693, 0.8676, 0.877], ["O", 0.5619, 0.6052, 0.5669], ["Dy", 0.0872, 0.3317, 0.0801], ["Dy", 0.2236, 0.0751, 0.0126], ["O", 0.8454, 0.8144, 0.135], ["O", 0.9712, 0.3352, 0.4852], ["O", 0.5035, 0.0117, 0.7464], ["Dy", 0.2992, 0.5498, 0.2683], ["O", 0.7988, 0.4909, 0.3385], ["O", 0.0463, 0.7429, 0.0299], ["Dy", 0.5544, 0.1471, 0.0422], ["Dy", 0.8846, 0.1128, 0.9045], ["Dy", 0.5485, 0.8119, 0.4423], ["O", 0.6456, 0.2843, 0.1876], ["O", 0.4687, 0.9988, 0.5063], ["O", 0.2605, 0.4526, 0.6071], ["O", 0.2997, 0.5077, 0.8517], ["O", 0.2226, 0.7602, 0.8503], ["Dy", 0.0918, 0.0814, 0.6587], ["O", 0.537, 0.4585, 0.0585], ["Dy", 0.0265, 0.9008, 0.1727], ["O", 0.9726, 0.4279, 0.7199], ["Al", 0.9355, 0.58, 0.7152], ["O", 0.9923, 0.3717, 0.2458], ["Al", 0.5805, 0.0232, 0.6145], ["Dy", 0.1574, 0.3705, 0.7717], ["Dy", 0.8229, 0.8189, 0.6993], ["Dy", 0.9766, 0.4932, 0.4042], ["O", 0.5812, 0.5185, 0.7835], ["Dy", 0.8552, 0.6883, 0.979], ["O", 0.2312, 0.2598, 0.9342], ["O", 0.7412, 0.7971, 0.8713], ["Dy", 0.3153, 0.2818, 0.5161], ["Dy", 0.0239, 0.1926, 0.3642], ["Dy", 0.7209, 0.9447, 0.1664], ["Dy", 0.5794, 0.884, 0.8918], ["O", 0.9404, 0.9727, 0.7708], ["O", 0.3635, 0.1422, 0.3447], ["O", 0.2206, 0.9242, 0.1214], ["O", 0.4646, 0.2587, 0.6459], ["O", 0.4031, 0.2713, 0.1449], ["O", 0.1935, 0.924, 0.585], ["O", 0.1643, 0.5985, 0.4018], ["O", 0.8998, 0.305, 0.0134], ["O", 0.7497, 0.5481, 0.0783], ["O", 0.6997, 0.402, 0.5941], ["O", 0.8357, 0.52, 0.861], ["Dy", 0.8641, 0.2724, 0.6348], ["Al", 0.1953, 0.5758, 0.5535], ["O", 0.2674, 0.3651, 0.3434], ["O", 0.9138, 0.8326, 0.526], ["Dy", 0.4133, 0.5918, 0.7146], ["O", 0.709, 0.0459, 0.9919], ["O", 0.5418, 0.312, 0.428], ["O", 0.9334, 0.1146, 0.5413], ["O", 0.9026, 0.0402, 0.2819], ["Dy", 0.58, 0.6396, 0.1445], ["Dy", 0.2755, 0.9787, 0.4138], ["O", 0.5348, 0.0343, 0.1889], ["O", 0.0628, 0.4567, 0.9305], ["O", 0.5787, 0.8189, 0.0738], ["O", 0.2286, 0.4688, 0.1098], ["O", 0.6777, 0.9055, 0.596], ["O", 0.1693, 0.1418, 0.4698], ["O", 0.3647, 0.6718, 0.1194], ["O", 0.0429, 0.5994, 0.5881], ["O", 0.6191, 0.685, 0.3243], ["O", 0.6631, 0.9505, 0.355], ["Dy", 0.6255, 0.509, 0.4109], ["Dy", 0.0869, 0.7827, 0.4983], ["O", 0.6696, 0.1502, 0.5623], ["O", 0.2141, 0.0093, 0.8178], ["O", 0.8031, 0.6219, 0.645], ["O", 0.4871, 0.4924, 0.2742], ["Dy", 0.6654, 0.4178, 0.9074], ["O", 0.1638, 0.1839, 0.1857], ["Dy", 0.3854, 0.1587, 0.7922], ["Dy", 0.1964, 0.6283, 0.983], ["Dy", 0.8122, 0.3969, 0.1714], ["Al", 0.2947, 0.2408, 0.2545], ["O", 0.5025, 0.2751, 0.9051], ["O", 0.2368, 0.2189, 0.684], ["O", 0.1111, 0.8811, 0.3448], ["O", 0.2886, 0.6978, 0.6014], ["Al", 0.5218, 0.3718, 0.1854], ["O", 0.7845, 0.2843, 0.8204], ["O", 0.4152, 0.0255, 0.9735], ["Dy", 0.3988, 0.872, 0.1484], ["Dy", 0.3672, 0.3965, 0.9826], ["O", 0.9647, 0.7174, 0.7939]]}, "run_times": ["r²SCAN and HSE06 on the channel in our DFT code, 2 runs (3 to 12 atoms): 8 to 30 s each on 16 vCPUs (AMD EPYC, Intel Xeon).", "melt, quench and vibrations of the glass with PET-MAD, 6 runs (100 atoms): 2,158 to 2,478 s each on 4 vCPUs (AMD EPYC).", "r²SCAN relaxation of the glass in our DFT code, 6 runs (100 atoms): 211 to 619 s each on 16 vCPUs (AMD EPYC).", "levels of the glass in our DFT code, once with HSE06 and twice with dielectric-dependent PBE0, 6 runs (100 atoms): 226 to 355 s each on 16 vCPUs (AMD EPYC, Intel Xeon).", "melt and quench of the film with PET-MAD, 16 runs (122 atoms): 1,691 to 2,180 s each on 4 vCPUs (AMD EPYC).", "relaxation of the sheet on the film with PET-MAD and D3, 16 runs (158 atoms): 403 to 738 s each on 4 vCPUs (AMD EPYC).", "r²SCAN+rVV10 relaxation of the stack in our DFT code, 15 runs (158 atoms): 76 to 154 s each on 16 vCPUs (AMD EPYC, Intel Xeon).", "r²SCAN+rVV10 relaxation of the stack in our DFT code, with no result as it stopped with an error, 2 runs: 87 to 173 s each on 16 vCPUs (AMD EPYC)."]}